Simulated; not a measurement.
{"formula": "CoFe2O4", "space_group": "Imma", "property": "relaxed structure and ground state", "method": {"name": "r²SCAN0", "program": "dft", "in_general": "The crystal is relaxed with density functional theory in a plane-wave PAW code, using r²SCAN0, a hybrid of r²SCAN with a quarter of exact exchange, with spin. DFT starts from a learned potential's guess (PET-MAD or PET-OMat) where that lies near the starting structure, and from the starting structure too where the guess goes far. A few collinear magnetic orders are tried wherever a moment survives, and the relaxation keeps the starting symmetry unless such an order lowers it. All this is at 0 K, for perfectly ordered crystals, without zero-point energy, spin–orbit coupling, a Hubbard U or long-range dispersion forces. Here r²SCAN relaxes each crystal first and searches its magnetic orders. r²SCAN0 then relaxes it again on a coarser k-mesh, and its energy is corrected to the usual mesh by the change that r²SCAN shows between the two. In HSE06, where we tested it, that leaves an error of about 2 meV per atom in an insulator, and up to 20 in a metal. Where both functionals give a crystal no moments and a gap of over 0.15 eV, and r²SCAN shows that the coarser mesh displaces its structure, that is corrected in the same way.", "caveats": ["The hcp Co that was compared keeps the crystal's symmetry. In our tests in HSE06, a state of its d orbitals with lower symmetry lay up to 0.11 eV per atom below that, though still above fcc Co.", "The real crystal is a cubic spinel that is mostly inverse, with Co and Fe mixed on the octahedral sites. This is an ordered model of the wholly inverse one, in Imma, whose a and b axes lie at 45° to the cube's."]}, "notes": ["The hcp Co that was compared keeps the crystal's symmetry. In our tests in HSE06, a state of its d orbitals with lower symmetry lay up to 0.11 eV per atom below that, though still above fcc Co."], "structure": {"cell": {"a": 5.915, "b": 5.869, "c": 8.375}, "sites": [["Co", "4a", 0, 0, 0], ["Fe", "4c", 0.25, 0.25, 0.25], ["Fe", "4e", 0, 0.25, 0.6193], ["O", "8h", 0, 0.015, 0.251], ["O", "8i", 0.2444, 0.25, 0.0117]], "relaxed_in": "r²SCAN0", "starting_structure": "a guess, made by putting its elements into the structure of NiFe2O4 from the Materials Project", "before_relaxation": {"space_group": "Imma", "cell": {"a": 5.936, "b": 5.939, "c": 8.341}, "sites": [["Co", "4a", 0, 0, 0], ["Fe", "4c", 0.25, 0.25, 0.25], ["Fe", "4e", 0, 0.25, 0.6225], ["O", "8h", 0, 0.0135, 0.2477], ["O", "8i", 0.2404, 0.25, 0.0084]]}}, "values": {"volume_Å3_per_atom": 10.38, "density_g_per_cm3": 5.36, "formation_energy_eV_per_atom": -2.02, "band_gap_eV": 3.42, "least_direct_gap_eV": 3.54, "magnetic_order": "ferrimagnetic", "net_spin_moment_μB_per_formula_unit": 3.0, "largest_atomic_spin_moment_μB": 4.08}, "notes_on_the_results": {"notes": ["Relaxed CoFe₂O₄: space group Imma, 14 atoms in the primitive cell, 10.38 Å³ per atom, 5.36 g/cm³", "Neighbours: Co has 6 O (4 at 2.06 and 2 at 2.10 Å) [CoO₆ octahedron, angles 86 to 94°]. Fe1 has 6 O (2 at 2.00 and 4 at 2.02 Å) [FeO₆ octahedron, angles 86 to 94°]. Fe2 has 4 O (2 at 1.87 and 2 at 1.90 Å) [FeO₄ tetrahedron]. O1 has 3 Fe (1 at 1.90 and 2 at 2.02 Å) and 1 Co at 2.10 Å. O2 has 2 Fe at 1.87 and 2.00 Å and 2 Co at 2.06 Å. The shortest Co–Co distance is 2.93 Å, Co–Fe 2.95 Å and Fe–Fe 2.96 Å.", "Formation energy: −2.020 eV per atom, from hcp Co (space group P6_3/mmc, antiferromagnetic in the lowest state that our search found in r²SCAN0, unlike the real metal), ferromagnetic bcc Fe (space group Im-3m) and O₂ molecules.", "Magnetism: ferrimagnetic, with a net moment of 3.00 μB per formula unit (μ₀M = 0.481 T). Spins are parallel out to 2.96 Å, and opposed in all of the Fe1–Fe2 pairs at 3.43 Å and in all of the Co–Fe2 pairs at 3.45 Å. The moments within atomic spheres, whose radii are about 0.4 of each atom's shortest bond and so grow with it, are Co 2.62, Fe1 4.08, Fe2 −3.87, O1 0.09 μB. r²SCAN searched the magnetic orders from 20 collinear starts, and its best with opposed spins was then relaxed in r²SCAN0, as were parallel spins. In r²SCAN0 it lies 159 meV per Co or Fe atom below them. In r²SCAN itself, the best order with opposed spins lies 284 meV per Co or Fe atom below parallel spins.", "r²SCAN had relaxed the crystal to 10.35 Å³ per atom.", "Band gap (r²SCAN0): 3.42 eV, indirect, from the zone-boundary point k = (0, 0, 1) to Γ. Both edges belong to the minority spin. The least direct gap within one spin is 3.54 eV, at the zone-boundary point k = (0, 0, 1). On this structure r²SCAN's gap is 0.11 eV, and its least direct gap within one spin is 0.31 eV. Here k is in the reciprocal axes of the conventional cell."]}, "run_times": {"this_calculation": ["The learned potential PET-OMat, first guess at the structure, which DFT may not use (14 atoms): 10 s on 4 vCPUs (Intel Xeon).", "r²SCAN single point, 18 runs (14 atoms): from 10 s (4×4×4 k-mesh, spin-polarised) to 48 s (5×5×5 k-mesh, spin-polarised, light settings) on 4 vCPUs, summing to 6.3 min.", "r²SCAN single point, 10 runs (spin-polarised): from 9 s (28 atoms, 64 k-points, light settings) to 37 s (14 atoms, 576 k-points) on 16 vCPUs, summing to 3.2 min.", "r²SCAN relaxation, 2 runs (14 atoms, 300 k-points, spin-polarised): 27 s (6 steps) and 42 s (5 steps) on 16 vCPUs (AMD EPYC).", "r²SCAN+U single point, 24 runs: from 7 s (14 atoms, 48 k-points, spin-polarised, light settings) to 30 s (28 atoms, 24 k-points, spin-polarised, light settings) on 4 vCPUs, summing to 5.6 min.", "r²SCAN+U single point, 2 runs (14 atoms, 300 k-points, spin-polarised): 8 to 10 s each on 16 vCPUs (AMD EPYC).", "r²SCAN+U search for the lowest filling of the orbitals, 2 runs (14 atoms, 16 k-points, spin-polarised, light settings): 7 to 71 s each on 4 vCPUs (AMD EPYC).", "r²SCAN0 single point, 3 runs (14 atoms, spin-polarised): from 22 s (48 k-points) to 75 s (75 k-points) on 16 vCPUs (AMD EPYC), summing to 2.5 min.", "PBEsol+U single point, 4 runs (14 atoms, 16 k-points, spin-polarised): 5 to 8 s each on 4 vCPUs, summing to 25 s.", "PBEsol+U search for the lowest filling of the orbitals, 2 runs (14 atoms, 16 k-points, spin-polarised, light settings): 28 to 39 s each on 4 vCPUs (AMD EPYC).", "r²SCAN0 single point, 2 runs (14 atoms, 75 k-points, spin-polarised): 1.8 to 2.1 min each on 16 vCPUs (AMD EPYC).", "r²SCAN0 relaxation, 2 runs (14 atoms, 75 k-points, spin-polarised): 1.8 min (5 steps) and 2.3 min (6 steps) on 16 vCPUs.", "r²SCAN single point with band energies, 2 runs (14 atoms, 576 k-points, spin-polarised): 22 s (bands at 23 k-points) and 31 s (bands at 153 k-points) on 16 vCPUs (Intel Xeon).", "Together these used 5.3 vCPU-hours."]}}